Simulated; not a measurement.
{"formula": "Rb2Sn(IO3)6", "space_group": "R-3", "property": "band gap under pressure", "method": {"name": "r²SCAN, from cells of slightly less and more volume with the shape and atoms relaxed, at 0 K", "program": "dft", "known_error": "In our tests of r²SCAN on nine mostly stiff crystals without moments, the gap's dE/d ln V was on average 1.0 eV from the measured one and its dE/dP 7 meV per GPa, though a soft crystal's error per GPa can be many times that."}, "notes": ["The slopes leave out spin–orbit coupling, which can change them.", "The remaining notes are on the crystal's structure and ground state.", "The gap in r²SCAN is typically 20 to 30% too narrow, by our tests."], "caution": "Some of these results are doubtful; see the notes after them.", "structure": {"cell": {"a": 11.523, "c": 11.563}, "sites": [["Rb", "6c", 0, 0, 0.334], ["Sn", "3a", 0, 0, 0], ["I", "18f", 0.0177, 0.4033, 0.7786], ["O", "18f", 0.043, 0.5733, 0.3588], ["O", "18f", 0.0637, 0.1589, 0.1116], ["O", "18f", 0.0669, 0.5433, 0.1223]], "relaxed_in": "r²SCAN", "starting_structure": "a calculated one from the Materials Cloud three-dimensional crystals database, as copied in the data set Massive Atomic Diversity"}, "values": {"gap_slope_with_pressure_meV_per_GPa": -67.3, "gap_slope_with_log_volume_eV": 1.82, "least_direct_gap_slope_with_log_volume_eV": null, "hydrostatic_bulk_modulus_GPa": 27.1}, "ground_state": {"method": "r²SCAN", "program": "dft", "energy_above_hull_meV_per_atom": 0, "band_gap_eV": 3.71, "band_gap_with_spin_orbit_eV": 3.66, "magnetic_order": "none"}, "notes_on_the_results": {"notes": ["With 2% less and more volume (steps of 0.02 in ln V), and the shape and atoms relaxed, the pressure changes by +0.57 and −0.51 GPa, which is a bulk modulus of 27.1 GPa. Each 1% of volume changes a by 0.29% and c by 0.43%.", "The r²SCAN gap changes by −37 meV when squeezed and by +36 meV when stretched, so dE/d ln V is 1.82 eV and dE/dP is −67.3 meV per GPa.", "The least direct gap changes by −30 meV when squeezed and by +20 meV when stretched. Those make no single slope. The squeezed side alone gives a dE/d ln V of 1.51 eV and the stretched side 1.00, and neither counts as a result."]}, "run_times": {"this_property": ["r²SCAN relaxation in a fixed cell, 5 runs (27 atoms, 100 k-points): from 13 s (1 step) to 44 s (9 steps) on 16 vCPUs (AMD EPYC), summing to 2.1 min.", "r²SCAN single point with band energies, 3 runs (27 atoms, 3×3×3 k-mesh, bands at 30 k-points): 8 to 11 s each on 16 vCPUs (AMD EPYC), summing to 30 s.", "Together these used 42 vCPU-minutes."]}}